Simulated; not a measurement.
{"formula": "BaSn2O3", "space_group": "C2/c", "property": "point defect", "of": {"defect": "K on Ba's site"}, "method": {"name": "DD-RSH-CAM supercell at one k-point, with the atoms held where r²SCAN left them after a search in PBEsol, and corrected for its size", "program": "VASP 6.6.1, with our DFT code for the band gap and the permittivities, and pydefect 0.10.1 for the correction", "known_error": "Four deep acceptors' levels were 0.4 to 1.2 eV deeper than measured."}, "notes": ["Charges from +1 to −1 were calculated, in a supercell of 48 atoms whose images lie 10.2 Å apart. There, at one mean-value k-point, away from Γ, VASP relaxed nine defect structures with PBEsol, and then, with r²SCAN, the best at each charge that the defect held. A relaxation stops, often at its first step in the second functional, once it is predicted to gain under 4 meV more in the first or 8 meV in the second, and that gain is counted. One that runs out of steps may have up to 50 meV left. The size correction (after Kumagai and Oba) uses a static permittivity of 11 to 32 by axis.", "Only the nearest neighbours are listed, so longer bonds may be left out.", "The remaining notes are on the crystal's structure and ground state.", "The gap in r²SCAN is typically 20 to 30% too narrow, by our tests."], "caution": "Some of these results are doubtful; see the notes after them.", "values": {"host_band_gap_eV": 2.11, "stable_charges": [0, -1], "transition_levels": [{"charges": "0/-1", "above_valence_band_eV": 0.04, "below_conduction_band_eV": 2.07, "kind": "shallow acceptor"}]}, "structure": {"cell": {"a": 5.69, "b": 10.822, "c": 8.15, "beta": 90.79}, "sites": [["Ba", "4e", 0, 0.0126, 0.25], ["Sn", "8f", 0.0063, 0.3238, 0.5065], ["O", "4e", 0, 0.6283, 0.25], ["O", "8f", 0.1341, 0.1419, 0.5191]], "relaxed_in": "r²SCAN", "starting_structure": "a calculated one from the Open Quantum Materials Database"}, "ground_state": {"method": "r²SCAN", "program": "our DFT code", "energy_above_hull_meV_per_atom": 83, "magnetic_order": "none"}, "notes_on_the_results": {"notes": ["VASP then ran DD-RSH-CAM on two of the defect's structures and on the perfect cell, with the atoms held. Those are the states that were stable in r²SCAN or might become so, and the hybrid hasn't tested any other charge. The valence-band top is the perfect cell's highest level, moved by r²SCAN's step from its k-point to the true top, and the gap of 2.1 eV is DD-RSH-CAM's by our DFT code. These values leave out spin–orbit coupling, which hardly changes the ground state's gap. DD-RSH-CAM's share of exact exchange falls from 100% at short range to 18% at long range, which is the inverse of the crystal's electronic permittivity, and is half way between at 0.4 Å.", "As the Fermi level rises through the gap, the defect's charge goes from 0 to −1. (0/−1) is shallow: no deeper state of its hole was found, and a hydrogen-like model with a calculated band mass of 0.73 free-electron masses binds it by roughly 0.039 eV. No positive state was found to be stable in the gap.", "Counting from the valence-band top, the study from r²SCAN's energies, in HSE06's gap of 1.7 eV, has (0/−1) shallow, about 0.039 eV from the valence-band top by a hydrogen-like model.", "At a charge of −1, it has 4 O at 2.68 to 2.77 Å, where Ba had 6 O at 2.64 to 3.11 Å (of which 2 O are now 3.48 Å away).", "In DD-RSH-CAM some of the charge is in a band at a charge of 0, so that state is left out.", "These further numbers aren't settled. A state at a charge of 0 isn't counted, since some of the charge is in a band. If it is counted, then by DD-RSH-CAM's own states, at 0 and −1, (0/−1) lies 0.56 eV above the valence-band top. The energy of so spread a hole depends on the cell. At its one k-point, the perfect crystal's highest filled level lies 0.11 eV below the valence-band top, and the hole gains up to 0.33 eV by exchange with itself.", "A shallow level's depth isn't the hybrid's own, since the model takes its mass and permittivity from the study in r²SCAN. In our tests on nine oxides of Zn, Cd or main-group metals, DD-RSH-CAM's gap was always wider than the measured one, by 0.7 eV on average. So this gap may be too wide, and levels may lie nearer one edge or both than is given.", "The remaining notes are on the crystal's structure and ground state.", "The crystal's relaxation began in space group P-1 with 12 atoms in the primitive cell, and ended within 0.03 Å of the higher symmetry of space group C2/c."]}, "run_times": {"this_property": ["Our DFT code, r²SCAN DFPT permittivity and Born charges with their ground state (12 atoms, 75 k-points, further k-points of its own for the field's response): 46 s on 16 vCPUs (AMD EPYC).", "Our DFT code, RPA@r²SCAN dielectric matrix at one q-point with its ground state (12 atoms, 4 k-points, 1,047 empty bands, 150 eV screening cutoff): 29 s on 16 vCPUs (AMD EPYC).", "Our DFT code, DD-RSH-CAM single point (12 atoms, 75 k-points): 4.9 min on 16 vCPUs (AMD EPYC).", "Our DFT code, DD-RSH-CAM's screened stand-in single point with band energies (12 atoms, 75 k-points, bands at 6 k-points): 7.5 min on 16 vCPUs (AMD EPYC).", "Our DFT code, r²SCAN single point (12 atoms, 48 k-points): 12 s on 4 vCPUs (AMD EPYC).", "Our DFT code, r²SCAN single point (12 atoms, 168 k-points): 12 s on 16 vCPUs (AMD EPYC).", "Our DFT code, HSE06 single point with band energies (12 atoms, 75 k-points, bands at 6 k-points): 6.8 min on 16 vCPUs (AMD EPYC).", "Our DFT code, r²SCAN single point with band energies (12 atoms, 80 k-points, bands at 4 k-points): 19 s on 4 vCPUs (AMD EPYC).", "Our DFT code, r²SCAN DFPT Γ-point phonons, permittivity and Born charges with their ground state (12 atoms, 75 k-points, further k-points of its own for the field's response): 69 s on 16 vCPUs (AMD EPYC).", "Our DFT code, r²SCAN DFPT Γ-point phonons with their ground state (12 atoms, 252 k-points): 1.8 min on 16 vCPUs (AMD EPYC).", "pydefect, finite-size charge corrections, 9 runs: 2 to 4 s each on 4 vCPUs (AMD EPYC), summing to 21 s.", "Its runs, timed or not, include those on the perfect crystal, and the semilocal search for the defect's structures."]}}